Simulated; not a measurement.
{"material": "amorphous W₇₄N₂₁Al₅", "nominal_atomic_percent": {"Al": 5.0, "N": 21.0, "W": 74.0}, "how_its_cells_were_made": "The learned potential PET-MAD-S 1.6 cooled 6 melts of about 100 atoms (starting temperature 4400 to 4500 K) at 96 to 290 K/ps, with its pressure corrected to DFT's, to 45% of their starting temperature, and then to 300 K in a few ps. VASP, in r²SCAN at one k-point, without spin, then relaxed each glass's atoms and volume at 0 K. Springs keep nitrogen atoms from pairing while a cell is hot, so a real melt might lose that nitrogen as gas. So fast a quench leaves more disorder than a real glass has, and the composition may really crystallise or unmix.", "cells": 6, "density": {"method": "The volume that VASP's r²SCAN gave after the learned potential's quench.", "known_error": "Against 31 measured amorphous metals it was 3% high on average, and its root-mean-square error in a change was 9%.", "g_per_cm3": 16.2}, "resistivity": {"method": "Calculated by the Kubo–Greenwood formula, in r²SCAN without spin, by our plane-wave PAW DFT code, at 500 eV on a shifted 3×3×3 mesh. The formula's delta function is broadened to a half-width of 0.1 eV at 1/e of its height. The cells' conductivities are averaged over the axes and then over the cells. The structure is VASP's relaxed one, with no thermal motion, so the temperature enters only by the Fermi function. Spin–orbit coupling, localisation beyond the cell, and a real sample's impurities, voids and surfaces are left out.", "known_error": "It narrowly missed our bar on 93 measured amorphous metals with under 40% of Mn, Fe and Co. It was about 10% low on average, and the root-mean-square error of the logarithm was 26% (32% among films), against 53% for one constant. By a split made afterwards, the 71 that are based on transition metals give 21% against 28%, with 83% of clearly different pairs in the right order, where our bar is 85%. All ten that measure over 300 µΩ cm came out at 0.4 to 0.7 of that. Only one of the 93 held nitrogen, and none was a boride or phosphide of an early transition metal.", "numerical_tests": "In tests on other cells, a 4×4×4 mesh moved seven resistivities by −2 to +7%. In PBEsol, 200 atoms moved three glasses' by about 1%, and raised a better conductor's by 19%. Our own sum on VASP's matrix elements agreed within 3% in three cells, in r²SCAN and PBEsol.", "cautions": ["Some of these results are doubtful; see the notes after them."], "at_300_k_microohm_cm": 187.0, "its_standard_error_over_the_cells": 5.0, "by_cell_microohm_cm": {"1": 191.0, "2": 169.0, "3": 181.0, "4": 196.0, "5": 189.0, "6": 200.0}, "at_other_broadenings_microohm_cm": {"0.05 eV": 204.0, "0.2 eV": 177.0, "0.4 eV": 169.0}, "notes_on_the_results": {"cautions": ["In cells 1, 4, 5 and 6, the program found no broadening at which the conductivity is level at 300 K.", "Among the checked alloys that were calculated at 100 to 200 µΩ cm, one constant did as well as this method (22%), so a small difference from another such alloy may not be real."]}}, "thermal_conductivity": {"method": "The electrons' part is from the same Kubo–Greenwood sums, in r²SCAN without spin, by our plane-wave PAW DFT code. The vibrations' part is by the harmonic theory of Allen and Feldman, in r²SCAN without spin, by our plane-wave PAW DFT code. That relaxed the atoms of cells 1 and 2 again, and found the force constants by perturbation theory, at 500 eV and Γ with the levels smeared by 0.2 eV. They were interpolated to 4×4×4 wavevectors, and the theory's delta function was given a standard deviation of 0.53 meV. The structure is frozen at every temperature. Anharmonicity and the long free paths of sound waves are left out.", "known_error": "It failed our check on 17 totals from laboratories, with a root-mean-square error of the logarithm of 44%, against 42% for a guess from one resistivity for all. Without one paper's three Fe–Sn films, whose values are indirect, those are 27 and 39%. By a split made afterwards, the seven non-magnetic ones, all bulk glasses of Zr or Pd, give 9 and 15%, but are too few to judge by. The electrons' part has the resistivity's error. In five non-magnetic glasses the vibrations' part was 0.4 to 0.8 of what the measured total leaves after the Wiedemann–Franz law. Only room temperature was compared.", "total_at_300_k_w_per_m_k": 4.47, "electrons_part_at_300_k_w_per_m_k": 3.96, "their_lorenz_number_v2_per_k2": 2.46e-08, "vibrations_part_at_300_k_w_per_m_k": 0.51, "total_by_temperature_w_per_m_k": {"100 K": 1.72, "150 K": 2.43, "200 K": 3.12, "250 K": 3.79, "300 K": 4.47, "400 K": 5.85, "500 K": 7.26, "600 K": 8.7}}, "thermopower": {"method": "The same Kubo–Greenwood sums, in r²SCAN without spin, by our plane-wave PAW DFT code.", "known_error": "It isn't converged in the mesh or the broadening, and halving or doubling that flipped its sign in about a third of 270 alloys. In three papers' nine glasses, eight of them based on Ca or Ga, its sign was right, and its root-mean-square error was 4 µV/K, against 6 for guessing zero. It didn't follow their changes with composition.", "at_300_k_microvolt_per_k": -4.9, "its_standard_error_over_the_cells": 1.0, "at_other_broadenings_microvolt_per_k": {"0.05 eV": -4.6, "0.2 eV": -2.2}}, "density_of_states": {"method": "Our sums over the same levels, in r²SCAN without spin, by our plane-wave PAW DFT code, each broadened by exp(−x²/s²) with s = 0.15 eV, and counting both spins.", "known_error": "It wasn't checked against measurements. A measured Sommerfeld coefficient is larger than the bare one, by the electrons' coupling to vibrations and spins.", "at_the_fermi_level_per_ev_and_atom": 0.5, "bare_sommerfeld_coefficient_mj_per_k2_and_mole_of_atoms": 1.2, "by_depth_below_the_fermi_level_per_ev_and_atom": {"0.5 eV": 0.57, "1 eV": 0.67, "1.5 eV": 0.75, "2 eV": 0.81, "2.5 eV": 0.88, "3 eV": 0.88, "3.5 eV": 0.82, "4 eV": 0.71, "4.5 eV": 0.61, "5 eV": 0.54, "5.5 eV": 0.43, "6 eV": 0.4, "6.5 eV": 0.43, "7 eV": 0.46, "7.5 eV": 0.48, "8 eV": 0.41}}, "thermodynamics": {"method": "Our harmonic sums over the modes of cells 1 and 2, in r²SCAN without spin, by our plane-wave PAW DFT code, at constant volume and with no part for electrons or spins.", "known_error": "They weren't checked against measurements. They leave out anharmonicity, expansion, the glass transition and the configurational entropy.", "heat_capacity_j_per_g_k": {"100 K": 0.0999, "150 K": 0.124, "200 K": 0.139, "250 K": 0.149, "300 K": 0.155, "400 K": 0.164, "500 K": 0.168, "600 K": 0.171}, "vibrational_entropy_at_300_k_j_per_k_and_mole_of_atoms": 30.9, "zero_point_energy_mev_per_atom": 43.2}, "notes_on_the_results": {"remarks": ["1 of the 6 melts showed Bragg peaks at first, and ended amorphous only when cooled again, faster."]}, "run_times": ["r²SCAN ground state and Kubo–Greenwood sums in our DFT code, 6 runs (100 atoms): 194 to 226 s each on 16 vCPUs (AMD EPYC).", "r²SCAN relaxation, perturbation theory and Allen–Feldman sums in our DFT code, 2 runs (100 atoms): 600 to 604 s each on 16 vCPUs (AMD EPYC)."]}